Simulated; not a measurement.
{"formula": "InVO4", "space_group": "Cmcm", "property": "the gap's shift by zero-point motion and by warming, and its slope", "method": {"name": "the gap with temperature, starting from the crystal as relaxed in r²SCAN", "program": "VASP 6.6.1; our DFT code; the learned potential PET-OMAD; the learned potential PET-MAD", "settings": {"functional": "r2SCAN"}, "run_in": "r²SCAN", "by_quantity": ["band gap: r²SCAN's gap plus its shift to 300 K, by r²SCAN's harmonic phonons, and in part a learned potential's expansion of a structure that it relaxed and DFT didn't", "slope of the gap with temperature, zero-point shift of the gap: r²SCAN's harmonic phonons, and in part a learned potential's expansion of a structure that it relaxed and DFT didn't"], "in_general": "Second-order perturbation theory (Allen, Heine and Cardona, non-adiabatic) shifts the ground state's band edges by PBEsol's or r²SCAN's harmonic phonons, corrected for long polar waves. Thermal expansion comes from a learned potential, which relaxes the crystal itself, and its effect from the ground state's method. Anharmonicity, spin–orbit coupling and excitons are omitted. PBE's zero-point shifts mostly lie within 25% of measured ones (Miglio and others, 2020), and slopes are usually too gentle. A run that names no functional takes r²SCAN where the tool allows that for the crystal, and otherwise PBEsol. In our tests on 15 crystals, r²SCAN's zero-point shifts were 40% over measured ones at the median. PBEsol's shifts are ABINIT's or Quantum ESPRESSO 7.5's, with our own pseudopotentials. r²SCAN's are VASP's, from displaced supercells. Our scripts join the sums and work out α, the expansion, supercells' force constants and, outside ABINIT, the longest waves."}, "caution": "Some of these results are doubtful; see the notes after them.", "values": {"zero-point_shift_of_the_gap_with_r²SCAN's_phonons_in_meV": -478, "shift_of_the_gap_at_300_K_from_the_static_crystal's_with_r²SCAN's_phonons_in_meV": -594, "change_of_the_gap_with_temperature_near_300_K_with_r²SCAN's_phonons_in_meV/K": -0.684, "change_of_the_gap_with_temperature_near_300_K_at_a_fixed_lattice_with_r²SCAN's_phonons_in_meV/K": -0.671, "zero-point_shift_of_the_gap_at_a_fixed_lattice_with_r²SCAN's_phonons_in_meV": -471, "shift_of_the_gap_at_300_K_at_a_fixed_lattice_with_r²SCAN's_phonons_in_meV": -586, "band_gap_at_300_K_with_r²SCAN's_phonons_in_eV": 3.0, "Fröhlich_coupling_α_of_the_more_strongly_coupled_carrier_with_r²SCAN's_phonons": 4.2}, "structure": {"cell": {"a": 5.745, "b": 8.523, "c": 6.645}, "sites": [["In", "4a", 0, 0, 0], ["V", "4c", 0, 0.3599, 0.25], ["O", "8f", 0, 0.248, 0.0458], ["O", "8g", 0.2431, 0.9752, 0.25]], "relaxed_in": "r²SCAN", "starting_structure": "a measured one from the Crystallography Open Database"}, "notes_on_the_results": {"notes": ["The gap with temperature, by the non-adiabatic theory of Allen, Heine and Cardona in VASP, with r²SCAN's electrons and harmonic phonons in the ground state's own cell. Between the ground state's band edges this calculation has a gap of 3.55 eV.", "At a fixed lattice, zero-point motion moves the valence edge (at the zone-boundary point k = (0, 1, 0)) by +220 meV and the conduction edge (at the zone-boundary point k = (0, 1, 0)) by −251, and so the gap by −471. At 300 K these are +279, −307 and −586 meV.", "For comparison, the long-range field of polar phonons alone would bind a hole by 173 meV (α = 2.8, with ⟨√m⟩² = 1.5 electron masses), and an electron by 268 meV (α = 4.2, with ⟨√m⟩² = 3.5 electron masses). That is Fröhlich's αħω, with ε∞ = 3.9, ε₀ = 8.8 and a mean polar phonon of 63 meV. The Born charges and ε∞ are by perturbation theory in our DFT code, with r²SCAN.", "The phonons' mean energy is 49 meV. The atoms' root mean square displacements along one axis at 0 and 300 K are, in pm: O 5.9 and 9.5; V 3.8 and 7.3; In 3.5 and 7.8.", "The thermal expansion is by the quasi-harmonic approximation to first order, in the learned potential PET-OMAD, on a structure that the potential relaxed and DFT didn't. Put on the ground state's own cell, it changes the volume by +0.68% at 0 K and +0.89% at 300 K, by which temperature it has changed a by +0.20%, b by +0.32% and c by +0.37%. In r²SCAN that moves the gap by −6 and −8 meV, with a slope of −0.013 meV/K near 300 K. A second learned potential, PET-MAD, gives its own expansion, likewise of a structure that it relaxed, by which the gap in r²SCAN moves by −8 and −10 meV, with a slope of −0.019 meV/K. Such potentials' expansions are typically 10 to 20% off measurement, and they often err on which axis expands more.", "In all, the gap lies −478 meV from the static crystal's at 0 K, and −594 meV at 300 K. Near 300 K it changes by −0.684 meV/K: −0.671 by vibrations and −0.013 by expansion. With r²SCAN's static gap of 3.60 eV, that leaves 3.00 eV at 300 K.", "The phonons were calculated in one supercell, of 48 atoms and with one wave vector for its electrons, and interpolated to a mesh of 16×16×12, with a correction for longer polar waves. Halving that mesh moves the shifts at 0 and 300 K by 7 and 6 meV, and the slope by 0.00 meV/K. The sum's broadening, of 20 meV, makes the polar phonons' part of the slope a tenth or two too steep."], "on_the_method": {"caveats": ["A second learned potential, PET-MAD, gives its own expansion, likewise of a structure that it relaxed, by which the gap in r²SCAN moves by −8 and −10 meV, with a slope of −0.019 meV/K. Such potentials' expansions are typically 10 to 20% off measurement, and they often err on which axis expands more."]}}, "run_times": {"this_calculation": ["Our DFT code, r²SCAN single point, 8 runs (12 atoms): from 4 s (60 k-points) to 17 s (240 k-points) on 4 vCPUs (AMD EPYC), summing to 87 s.", "Our DFT code, r²SCAN DFPT permittivity and Born charges with their ground state (12 atoms, 60 k-points): 39 s on 16 vCPUs (AMD EPYC).", "The learned potential PET-OMAD, relaxation, and quasi-harmonic phonons in supercells (12-atom unit cell): 2.0 min on 4 vCPUs (AMD EPYC).", "Our DFT code, r²SCAN single point with band energies, 10 runs (12 atoms, 60 k-points): from 4 s (bands at 4 k-points) to 10 s (bands at 33 k-points) on 4 vCPUs (AMD EPYC), summing to 63 s.", "The learned potential PET-MAD, relaxation, and quasi-harmonic phonons in supercells (12-atom unit cell): 2.2 min on 4 vCPUs (AMD EPYC)."]}}